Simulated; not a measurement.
{"formula": "Y3Rh3InSn2", "space_group": "Amm2", "property": "Mössbauer parameters", "of": {"nucleus": "119Sn"}, "method": {"name": "r²SCAN", "program": "dft", "known_error": "In our tests its isomer shifts missed 27 measured ones by 0.12 mm/s on average, and its splittings were typically a quarter off, and too large for tin(II)."}, "notes": ["The parameters are for atoms at rest. Velocities are for the γ ray of 23.87 keV. The splitting has the sign of eQVzz, for the excited level's tabulated quadrupole moment Q of −132 mb (Stone, IAEA, INDC(NDS)-0833, 2021).", "The isomer shift is against CaSnO₃ or SnO₂, from the density at the nucleus by a straight line that is fitted to the measured shifts of 27 sites. How well it ranks similar crystals hasn't been tested.", "Spin–orbit coupling is left out, which can move the gradients at and beside In and Sn. In our tests it moved some heavy elements' by next to nothing, and Bi's in Bi₂Se₃ by over half."], "structure": {"cell": {"a": 3.834, "b": 13.045, "c": 7.565}, "sites": [["Y", "2a", 0, 0, 0], ["Y", "4d", 0, 0.204, 0.3932], ["Rh", "2a", 0, 0, 0.5988], ["Rh", "4e", 0.5, 0.1689, 0.0913], ["In", "2b", 0.5, 0, 0.333], ["Sn", "4e", 0.5, 0.1294, 0.7241]], "relaxed_in": "r²SCAN", "starting_structure": "a calculated one from the Open Quantum Materials Database"}, "values": {"sites": {"Sn": {"isomer_shift_mm_per_s": 1.7, "quadrupole_splitting_mm_per_s": 0.43, "Vzz_1e21_V_per_m2": -4.91, "asymmetry": 0.65, "Vzz_axis": "at 85° to its shortest bond (to Rh)"}}}, "ground_state": {"method": "r²SCAN", "program": "dft", "energy_above_hull_meV_per_atom": 6, "magnetic_order": "none"}, "notes_on_the_results": {"notes": ["By Löwdin's projections, Sn's valence shell holds 1.32 s and 2.88 p electrons, of which the p orbital along the axis of Vzz holds 1.02 electrons, and the two across it 0.93 each on average. These counts move charge from anions to cations, so they compare only between sites with like neighbours, and to about 0.03 electron. In our tests an imbalance of under 0.2 electron followed the gradient poorly. In a few test crystals an s electron was worth about +3.6 mm/s of shift, and a p electron −0.4."]}, "run_times": {"this_property": ["r²SCAN single point with electric field gradients, 2 runs (9 atoms): 25 s (1,092 k-points) and 37 s (2,112 k-points) on 16 vCPUs (AMD EPYC).", "r²SCAN single point (9 atoms, 480 k-points): 49 s on 4 vCPUs (AMD EPYC).", "Together these used 20 vCPU-minutes."]}}